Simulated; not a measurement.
{"formula": "CaPtCuGe2", "space_group": "I-4m2", "property": "optical response and colour of a metal", "method": {"name": "r²SCAN", "program": "dft", "known_error": "In our tests on 21 metals, its reflectance near 633 nm missed the measured one by 4 percentage points in the median, but by 19 to 28 in copper, TiN and AuAl₂, and in an earlier test by 38 in VN."}, "notes": ["The spectrum is that of independent particles, without local fields or spin–orbit coupling. The free electrons' damping isn't calculated, but taken as 0.1 eV. The transitions between bands are smeared by 0.1 eV, and their lifetimes, which would smooth peaks and dips, are left out.", "A reflectance is a flat surface's at normal incidence, and the colour is that of its mirror reflection in daylight. They and ε are means over polarisations. The film is free-standing and has that mean ε, and the sunlight is AM1.5G. The sphere is far smaller than the wavelength, and a value for a range is a mean over photon energy. The dip is the lowest clear local minimum from 390 to 750 nm, and its place is only rough.", "r²SCAN puts the filled d bands of Cu too high, so any transitions from them begin too low, in a true metal by some tenths of an eV.", "The lowest plasmon is taken as the first energy at which ε₁ rises through zero with an ε₂ under 2, or under 5 if that zero is sharp. The strongest peak of energy loss can lie far higher. Over 8 eV ε₁ often grazes zero, so the plasmon can be many eV wide, and another zero could have counted. Its energy hasn't been tested against measurement."], "values": {"unscreened_plasma_energy_of_free_electrons_eV": 5.62, "least_unscreened_plasma_energy_over_polarisations_eV": 5.36, "polarisation_of_plasmon_and_onset": "along c", "lowest_plasmon_eV": 15.17, "interband_onset_eV": null, "reflectance_percent": {"450 nm": 39, "550 nm": 39, "633 nm": 49, "650 nm": 50}, "permittivity_at_633_nm": {"ε1": -2.8, "ε2": 9.3}, "dip_in_reflectance": {"wavelength_nm": 510, "reflectance_percent": 31}, "interband_ε2": {"0.5 eV": 54, "0.75 eV": 26, "1 eV": 20, "1.25 eV": 13, "1.5 eV": 9.1, "2 eV": 9.0, "3 eV": 11, "5 eV": 6.7}, "plasmonic_quality_−ε1/ε2_at_633_nm": 0.3, "colour_CIELAB": {"L*": 70, "a*": 13, "b*": 4, "C*": 14}, "sunlight_absorbed_by_an_opaque_piece_percent": 40, "daylight_through_a_10_nm_film_percent": 50, "width_of_hyperbolic_range_eV": 0.0, "absorption_of_a_small_sphere_in_water_um2_per_um3": {"400 to 700 nm": 24, "700 to 1350 nm": 7.7}, "mean_interband_ε2_from_800_to_2500_nm": 22}, "structure": {"cell": {"a": 4.22, "c": 10.183}, "sites": [["Ca", "2a", 0, 0, 0], ["Pt", "2c", 0, 0.5, 0.25], ["Cu", "2d", 0, 0.5, 0.75], ["Ge", "4e", 0, 0, 0.3769]], "relaxed_in": "r²SCAN", "starting_structure": "a calculated one from the Alexandria database"}, "ground_state": {"method": "r²SCAN", "program": "dft", "energy_above_hull_meV_per_atom": 27, "magnetic_order": "none"}, "notes_on_the_results": {"notes": ["The free electrons' plasma energy is 5.62 eV (5.4 across c and 6.1 along c). The plasmon is given for light polarised along c, where the crystal conducts best. That polarisation's ε₁ first rises through zero at 3.06 eV, but with an ε₂ of 7.6 that is too damped to count as a plasmon. The lowest zero that is sharp, or has little loss, is the plasmon at 15.17 eV.", "Up to 8 eV, the mean ε₂ of the transitions between bands has a local peak of 11 at 3.0 eV. For light polarised along c, the ε₂ of the transitions between bands is already over 1 at 0.3 eV, the lowest energy that is looked at, so no onset is given. A clear window, in which it stays under 1 just above the plasmon, is looked for only where the plasmon lies under 5 eV.", "At 633 nm, by axis, ε is −1.0 + 9.7i across c and −6.4 + 8.5i along c. Depending on the polarisation, it reflects 44% across c and 60% along c, a contrast of 16 points.", "Between 0.5 and 5 eV, a small sphere of it in water absorbs with its most prominent peak at 2.22 eV, where its cross-section for each volume is 32 μm² per μm³ and ε is −4.2 + 6.6i for the polarisation that absorbs most. By 5 eV that cross-section has risen further, to 59. The sphere's plasmon needs ε₁ near −3.5 and a small ε₂.", "From 3.94 eV to 4.90 eV, ε₁ is negative for one polarisation and positive for another, and that is the widest of several such stretches. But to count as hyperbolic it has to be larger in size than ε₂ in both, and no such range is 0.05 eV wide. Within that stretch it comes nearest at 4.36 eV, where ε is −1.5 + 8.9i across c and 1.4 + 7.9i along c."]}, "run_times": {"this_property": ["r²SCAN single point with independent-particle optics (5 atoms, 600 k-points, 77 bands, k·p interpolation between the k-points): 40 s on 4 vCPUs (AMD EPYC)."]}}